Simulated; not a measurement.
{"formula": "BaMgSnSb2", "space_group": "Cmc2_1", "property": "plasma frequency and Fermi velocity", "method": {"name": "r²SCAN+rVV10", "program": "The DFT code and BoltzTraP2 26.3.1", "known_error": "In our tests on 28 metals, its plasma frequencies missed the measured ones by 13% in the median and were mostly too high, most of all in the magnets Fe and FeSn, at 1.7 and 2.6 times the measured."}, "notes": ["BoltzTraP2 interpolated the bands from 308 irreducible k-points. The sums over the Fermi surface are at 300 K, without spin–orbit coupling. The plasma frequency is Drude's, unscreened. All electrons are taken to have one mean free path λ, which isn't calculated. Correlations that make electrons heavier are left out."], "caution": "Some of these results are doubtful; see the notes after them.", "values": {"plasma_frequency_eV": 1.38, "rms_fermi_velocity_1e5_m_per_s": 5.39, "resistivity_times_mean_free_path_1e-16_ohm_m2": 146, "lowest_plasma_frequency_eV": 0.85, "highest_plasma_frequency_eV": 1.77, "resistivity_times_mean_free_path_along_best_axis_1e-16_ohm_m2": 104, "resistivity_times_mean_free_path_along_worst_axis_1e-16_ohm_m2": 297}, "structure": {"cell": {"a": 4.845, "b": 18.042, "c": 7.518}, "sites": [["Ba", "4a", 0, 0.186, 0], ["Mg", "4a", 0, 0.4005, 0.1082], ["Sn", "4a", 0, 0.0266, 0.3012], ["Sb", "4a", 0, 0.1722, 0.5026], ["Sb", "4a", 0, 0.4515, 0.4742]], "relaxed_in": "r²SCAN+rVV10", "starting_structure": "a calculated one from the Open Quantum Materials Database"}, "ground_state": {"method": "r²SCAN+rVV10", "program": "dft", "energy_above_hull_meV_per_atom": 78, "magnetic_order": "none"}, "notes_on_the_results": {"notes": ["The plasma frequency is 1.77 eV along a, 1.37 along c and 0.85 along b, with a root mean square of 1.38. On their own k-mesh, these sums have 0.083 states per eV and atom at the Fermi level.", "The resistivity times λ is 104 × 10⁻¹⁶ Ω m² along a, 132 along c and 297 along b, with a harmonic mean of 146.", "In this method it has few carriers, whose number rests on a slight overlap of the bands, so these figures are only rough."]}, "run_times": {"this_property": ["r²SCAN+rVV10 single point with band energies, 5 runs (10 atoms, 160 k-points): from 17 s (bands at 51 k-points) to 40 s (bands at 320 k-points) on 16 vCPUs (AMD EPYC), summing to 2.4 min.", "BoltzTraP2, band interpolation and Boltzmann transport, 3 runs (10 atoms, 3 bands): from 2 s (51 irreducible k-points) to 2 s (308 irreducible k-points) on 4 vCPUs (Intel Xeon), summing to 6 s.", "Together these used 39 vCPU-minutes."]}}